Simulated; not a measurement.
{"formula": "AgCuS", "space_group": "Cmcm", "property": "self-trapping of a carrier as a small polaron", "of": {"carrier": "hole"}, "method": {"name": "r²SCAN supercell at one k-point, searched from several distortions in PBEsol, with the carrier's self-interaction avoided by taking its energy from an orbital of the distorted, neutral cell and its forces from a run with a twentieth of it", "program": "VASP 6.6.1, with our DFT code for the permittivities", "known_error": "In 34 cases in oxides and halides, of which only three were free holes, it agreed with measurement on whether a carrier traps itself."}, "notes": ["A starting distortion around a single atom was calculated for Cu and S, and for no other element.", "The remaining notes are on the crystal's structure and ground state.", "r²SCAN puts Cu's and Ag's filled d levels too high, so such a compound's gap is typically 0.6 to 1.1 eV too narrow, and can close."], "caution": "Some of these results are doubtful; see the notes after them.", "structure": {"cell": {"a": 3.93, "b": 6.767, "c": 8.273}, "sites": [["Ag", "4a", 0, 0, 0], ["Cu", "4c", 0, 0.4708, 0.25], ["S", "4c", 0, 0.8072, 0.25]], "relaxed_in": "r²SCAN", "starting_structure": "a measured one from the Crystallography Open Database"}, "values": {"trapping_energy_eV": 0.0}, "ground_state": {"method": "r²SCAN", "program": "our DFT code", "energy_above_hull_meV_per_atom": 17, "magnetic_order": "none"}, "notes_on_the_results": {"notes": ["The supercell has 48 atoms, and its images lie 10.4 Å apart. In that cell, at one mean-value k-point, away from Γ, VASP relaxed four starting distortions with PBEsol, in which none bound the hole, and then the likeliest of them with r²SCAN. In r²SCAN, at that k-point, the undistorted cell's highest filled orbital is 64% on Cu, 26% on S and 10% on Ag, counting only what lies within spheres about the atoms.", "No self-trapped hole was found. From the likeliest starting structure it spread too far to count as localised in both functionals, even when the forces that it exerts on the atoms were artificially increased. So the trapping energy is given as 0. A large polaron, wider than the cell, isn't ruled out.", "Another form of this crystal is 1 meV per atom lower, so this one may be unstable to a distortion that this supercell can't hold.", "The remaining notes are on the crystal's structure and ground state.", "The crystal's relaxation began in space group Cmc2_1 with 6 atoms in the primitive cell, and ended within 0.03 Å of the higher symmetry of space group Cmcm."]}, "run_times": {"this_property": ["Our DFT code, r²SCAN single point, 2 runs (6 atoms): 13 s (108 k-points) and 27 s (384 k-points) on 4 vCPUs (Intel Xeon).", "Our DFT code, r²SCAN DFPT permittivity and Born charges with their ground state (6 atoms, 108 k-points): 10 min on 4 vCPUs (Intel Xeon).", "Our DFT code, r²SCAN DFPT Γ-point phonons with their ground state (6 atoms, 108 k-points): 4.6 min on 16 vCPUs (Intel Xeon)."]}}